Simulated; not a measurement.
{"material": "amorphous B₂O₃ on 4H-SiC", "family": "amorphous insulators on GaN and silicon carbide", "design": {"channel": "4H-SiC", "host": "B", "guest": null, "share": 0.1, "nitrogen": 0}, "what": "one periodic stack of amorphous B₂O₃ and 4H-SiC(0001), with two interfaces", "formula": "B50C120H24O87Si120", "method": "Quenched from the melt with the learned potential PET-MAD, and partly relaxed in r²SCAN with the channel's inner planes held. The barriers use this stack's line-up, HSE06 edges for the channel, and dielectric-dependent PBE0 edges for the vibrating glass. The channel is two mirrored halves, whose backs are capped with hydrogen and face each other across a gap.", "check_against_measurements": {"summary": "Barriers for holes were compared with 18 photoemission values from three groups, mostly of simple oxides on GaN. A change of insulator within one group's values was 0.63 eV off, against 1.03 eV for predicting no change, but among the metal oxides alone it was hardly better than predicting no change. Barriers for electrons failed the same check (1.6 eV off, no better than no change), and oxynitrides, the interface's own dipole and the other properties are unchecked.", "properties": {"barrier for holes": {"bar": "missed, with an error in a change of 0.63 eV, where 0.5 was allowed and predicting no change gives 1.03", "least_change_taken_as_resolved": "0.65 eV"}}, "failed": {"barrier for electrons": "an error in a change of 1.63 eV, against a bar of 0.50 and 1.60 for predicting no change"}}, "known_limit": "Against 12 measured cases on GaN and SiC, ten of this method's conduction edges were within about 0.8 eV, as often high as low. MgO's was about 3 eV too low, and that of an oxide of Al and Ti 1.5 eV too high. So a change in the barrier for electrons between insulators was no better than predicting none.", "caveats": ["By our own rule, a cell is partly crystallised if its cations' strongest Bragg peak is over half a perfect crystal's. Glassy ones have 0.15 to 0.4 of it, and some lie between.", "The hybrid's gaps of these glasses can miss those of real films by about 2 eV either way. Silica's is 9.9 eV against a measured 8.9 (Afanas'ev and Stesmans, 2000), and MgO's barriers on GaN are 2.3 eV for holes and 0.1 for electrons, against a measured 1.2 and 2.8 (Supardan and colleagues, 2019)."], "quench_ps": 13.8, "partly_crystallised": false, "strongest_bragg_peak_of_the_cations": 0.118, "barriers_ev": {"electrons": 3.762, "holes": 3.485}, "r2scan_gap_at_one_k_point_ev": 2.596, "largest_force_left_ev_angstrom": 0.077, "structure_from_learned_potential": {"lattice_angstrom": [[9.228, 5.328, 0.0], [-9.228, 5.328, 0.0], [0.0, 0.0, 48.425]], "sites_fractional": [["Si", 0.9986, 0.5014, 0.5664], ["Si", 0.1725, 0.84, 0.5662], ["Si", 0.997, 0.004, 0.5665], ["Si", 0.1743, 0.3441, 0.5669], ["Si", 0.3319, 0.6646, 0.5649], ["Si", 0.333, 0.1628, 0.5659], ["Si", 0.4994, 0.5003, 0.5654], ["Si", 0.66, 0.8364, 0.5665], ["Si", 0.5043, 0.0013, 0.5634], ["Si", 0.671, 0.3418, 0.5663], ["Si", 0.832, 0.6657, 0.5658], ["Si", 0.84, 0.1683, 0.5666], ["C", 0.1654, 0.6688, 0.5536], ["C", 0.3369, 0.0017, 0.5516], ["C", 0.1676, 0.1706, 0.5544], ["C", 0.3365, 0.5023, 0.5516], ["C", 0.4969, 0.8318, 0.5515], ["C", 0.4997, 0.3328, 0.5535], ["C", 0.6662, 0.6702, 0.554], ["C", 0.8301, 0.9992, 0.5528], ["C", 0.673, 0.1731, 0.5541], ["C", 0.8354, 0.5031, 0.5519], ["C", 0.0009, 0.8367, 0.5547], ["C", 0.0035, 0.3367, 0.5537], ["Si", 0.1661, 0.6671, 0.5142], ["Si", 0.3337, 0.0001, 0.5133], ["Si", 0.1668, 0.1678, 0.5146], ["Si", 0.3338, 0.5, 0.5134], ["Si", 0.4993, 0.8324, 0.5133], ["Si", 0.4997, 0.3329, 0.5142], ["Si", 0.6664, 0.6676, 0.5143], ["Si", 0.8324, 0.9996, 0.514], ["Si", 0.6685, 0.1686, 0.5143], ["Si", 0.8338, 0.5004, 0.5136], ["Si", 0.0001, 0.8339, 0.5146], ["Si", 0.0006, 0.3339, 0.5143], ["C", 0.1667, 0.5, 0.501], ["C", 0.3333, 0.8333, 0.501], ["C", 0.1667, 1.0, 0.501], ["C", 0.3333, 0.3333, 0.501], ["C", 0.5, 0.6667, 0.501], ["C", 0.5, 0.1667, 0.501], ["C", 0.6667, 0.5, 0.501], ["C", 0.8333, 0.8333, 0.501], ["C", 0.6667, 1.0, 0.501], ["C", 0.8333, 0.3333, 0.501], ["C", 0.0, 0.6667, 0.501], ["C", 0.0, 0.1667, 0.501], ["Si", 0.1667, 0.5, 0.4619], ["Si", 0.3333, 0.8333, 0.4619], ["Si", 0.1667, 1.0, 0.4619], ["Si", 0.3333, 0.3333, 0.4619], ["Si", 0.5, 0.6667, 0.4619], ["Si", 0.5, 0.1667, 0.4619], ["Si", 0.6667, 0.5, 0.4619], ["Si", 0.8333, 0.8333, 0.4619], ["Si", 0.6667, 1.0, 0.4619], ["Si", 0.8333, 0.3333, 0.4619], ["Si", 0.0, 0.6667, 0.4619], ["Si", 0.0, 0.1667, 0.4619], ["C", 0.1667, 0.6667, 0.4489], ["C", 0.3333, 0.0, 0.4489], ["C", 0.1667, 0.1667, 0.4489], ["C", 0.3333, 0.5, 0.4489], ["C", 0.5, 0.8333, 0.4489], ["C", 0.5, 0.3333, 0.4489], ["C", 0.6667, 0.6667, 0.4489], ["C", 0.8333, 0.0, 0.4489], ["C", 0.6667, 0.1667, 0.4489], ["C", 0.8333, 0.5, 0.4489], ["C", 0.0, 0.8333, 0.4489], ["C", 0.0, 0.3333, 0.4489], ["Si", 0.1667, 0.6667, 0.4099], ["Si", 0.3333, 0.0, 0.4099], ["Si", 0.1667, 0.1667, 0.4099], ["Si", 0.3333, 0.5, 0.4099], ["Si", 0.5, 0.8333, 0.4099], ["Si", 0.5, 0.3333, 0.4099], ["Si", 0.6667, 0.6667, 0.4099], ["Si", 0.8333, 0.0, 0.4099], ["Si", 0.6667, 0.1667, 0.4099], ["Si", 0.8333, 0.5, 0.4099], ["Si", 0.0, 0.8333, 0.4099], ["Si", 0.0, 0.3333, 0.4099], ["C", 1.0, 0.5, 0.397], ["C", 0.1667, 0.8333, 0.397], ["C", 0.0, 0.0, 0.397], ["C", 0.1667, 0.3333, 0.397], ["C", 0.3333, 0.6667, 0.397], ["C", 0.3333, 0.1667, 0.397], ["C", 0.5, 0.5, 0.397], ["C", 0.6667, 0.8333, 0.397], ["C", 0.5, 1.0, 0.397], ["C", 0.6667, 0.3333, 0.397], ["C", 0.8333, 0.6667, 0.397], ["C", 0.8333, 0.1667, 0.397], ["Si", 1.0, 0.5, 0.3579], ["Si", 0.1667, 0.8333, 0.3579], ["Si", 0.0, 0.0, 0.3579], ["Si", 0.1667, 0.3333, 0.3579], ["Si", 0.3333, 0.6667, 0.3579], ["Si", 0.3333, 0.1667, 0.3579], ["Si", 0.5, 0.5, 0.3579], ["Si", 0.6667, 0.8333, 0.3579], ["Si", 0.5, 1.0, 0.3579], ["Si", 0.6667, 0.3333, 0.3579], ["Si", 0.8333, 0.6667, 0.3579], ["Si", 0.8333, 0.1667, 0.3579], ["C", 0.1667, 0.6667, 0.3449], ["C", 0.3333, 0.0, 0.3449], ["C", 0.1667, 0.1667, 0.3449], ["C", 0.3333, 0.5, 0.3449], ["C", 0.5, 0.8333, 0.3449], ["C", 0.5, 0.3333, 0.3449], ["C", 0.6667, 0.6667, 0.3449], ["C", 0.8333, 0.0, 0.3449], ["C", 0.6667, 0.1667, 0.3449], ["C", 0.8333, 0.5, 0.3449], ["C", 0.0, 0.8333, 0.3449], ["C", 0.0, 0.3333, 0.3449], ["H", 0.1667, 0.6667, 0.3228], ["H", 0.3333, 0.0, 0.3228], ["H", 0.1667, 0.1667, 0.3228], ["H", 0.3333, 0.5, 0.3228], ["H", 0.5, 0.8333, 0.3228], ["H", 0.5, 0.3333, 0.3228], ["H", 0.6667, 0.6667, 0.3228], ["H", 0.8333, 0.0, 0.3228], ["H", 0.6667, 0.1667, 0.3228], ["H", 0.8333, 0.5, 0.3228], ["H", 0.0, 0.8333, 0.3228], ["H", 0.0, 0.3333, 0.3228], ["Si", 0.9953, 0.5, 0.001], ["Si", 0.1679, 0.8315, 0.9994], ["Si", 0.9958, 0.0032, 0.0009], ["Si", 0.1694, 0.3331, 0.0002], ["Si", 0.328, 0.67, 0.9999], ["Si", 0.3275, 0.1696, 0.9997], ["Si", 0.5034, 0.4994, 0.9998], ["Si", 0.6611, 0.8352, 0.0011], ["Si", 0.5031, 0.9994, 0.9993], ["Si", 0.6619, 0.3355, 0.0005], ["Si", 0.8341, 0.6692, 0.0001], ["Si", 0.8368, 0.1657, 0.0005], ["C", 0.1624, 0.6655, 0.0139], ["C", 0.335, 0.0028, 0.0108], ["C", 0.1637, 0.1663, 0.0141], ["C", 0.3358, 0.5038, 0.0114], ["C", 0.4952, 0.8328, 0.0139], ["C", 0.4956, 0.3317, 0.0138], ["C", 0.6666, 0.6691, 0.0124], ["C", 0.8294, 0.9984, 0.0144], ["C", 0.6688, 0.1693, 0.0116], ["C", 0.8295, 0.5005, 0.0135], ["C", 0.0024, 0.8367, 0.0118], ["C", 0.002, 0.3347, 0.0125], ["Si", 0.166, 0.6665, 0.0523], ["Si", 0.3338, 0.0007, 0.0512], ["Si", 0.1663, 0.1666, 0.0524], ["Si", 0.334, 0.5009, 0.0514], ["Si", 0.4989, 0.8331, 0.0524], ["Si", 0.4989, 0.3328, 0.0523], ["Si", 0.6665, 0.667, 0.0518], ["Si", 0.8326, 0.9997, 0.0526], ["Si", 0.667, 0.167, 0.0516], ["Si", 0.8325, 0.5002, 0.0522], ["Si", 0.0007, 0.8339, 0.0516], ["Si", 0.0006, 0.3335, 0.0519], ["C", 0.1667, 0.5, 0.0649], ["C", 0.3333, 0.8333, 0.0649], ["C", 0.1667, 1.0, 0.0649], ["C", 0.3333, 0.3333, 0.0649], ["C", 0.5, 0.6667, 0.0649], ["C", 0.5, 0.1667, 0.0649], ["C", 0.6667, 0.5, 0.0649], ["C", 0.8333, 0.8333, 0.0649], ["C", 0.6667, 1.0, 0.0649], ["C", 0.8333, 0.3333, 0.0649], ["C", 0.0, 0.6667, 0.0649], ["C", 0.0, 0.1667, 0.0649], ["Si", 0.1667, 0.5, 0.104], ["Si", 0.3333, 0.8333, 0.104], ["Si", 0.1667, 1.0, 0.104], ["Si", 0.3333, 0.3333, 0.104], ["Si", 0.5, 0.6667, 0.104], ["Si", 0.5, 0.1667, 0.104], ["Si", 0.6667, 0.5, 0.104], ["Si", 0.8333, 0.8333, 0.104], ["Si", 0.6667, 1.0, 0.104], ["Si", 0.8333, 0.3333, 0.104], ["Si", 0.0, 0.6667, 0.104], ["Si", 0.0, 0.1667, 0.104], ["C", 0.1667, 0.6667, 0.117], ["C", 0.3333, 0.0, 0.117], ["C", 0.1667, 0.1667, 0.117], ["C", 0.3333, 0.5, 0.117], ["C", 0.5, 0.8333, 0.117], ["C", 0.5, 0.3333, 0.117], ["C", 0.6667, 0.6667, 0.117], ["C", 0.8333, 0.0, 0.117], ["C", 0.6667, 0.1667, 0.117], ["C", 0.8333, 0.5, 0.117], ["C", 0.0, 0.8333, 0.117], ["C", 0.0, 0.3333, 0.117], ["Si", 0.1667, 0.6667, 0.156], ["Si", 0.3333, 0.0, 0.156], ["Si", 0.1667, 0.1667, 0.156], ["Si", 0.3333, 0.5, 0.156], ["Si", 0.5, 0.8333, 0.156], ["Si", 0.5, 0.3333, 0.156], ["Si", 0.6667, 0.6667, 0.156], ["Si", 0.8333, 0.0, 0.156], ["Si", 0.6667, 0.1667, 0.156], ["Si", 0.8333, 0.5, 0.156], ["Si", 0.0, 0.8333, 0.156], ["Si", 0.0, 0.3333, 0.156], ["C", 1.0, 0.5, 0.1689], ["C", 0.1667, 0.8333, 0.1689], ["C", 0.0, 0.0, 0.1689], ["C", 0.1667, 0.3333, 0.1689], ["C", 0.3333, 0.6667, 0.1689], ["C", 0.3333, 0.1667, 0.1689], ["C", 0.5, 0.5, 0.1689], ["C", 0.6667, 0.8333, 0.1689], ["C", 0.5, 1.0, 0.1689], ["C", 0.6667, 0.3333, 0.1689], ["C", 0.8333, 0.6667, 0.1689], ["C", 0.8333, 0.1667, 0.1689], ["Si", 1.0, 0.5, 0.208], ["Si", 0.1667, 0.8333, 0.208], ["Si", 0.0, 0.0, 0.208], ["Si", 0.1667, 0.3333, 0.208], ["Si", 0.3333, 0.6667, 0.208], ["Si", 0.3333, 0.1667, 0.208], ["Si", 0.5, 0.5, 0.208], ["Si", 0.6667, 0.8333, 0.208], ["Si", 0.5, 1.0, 0.208], ["Si", 0.6667, 0.3333, 0.208], ["Si", 0.8333, 0.6667, 0.208], ["Si", 0.8333, 0.1667, 0.208], ["C", 0.1667, 0.6667, 0.221], ["C", 0.3333, 0.0, 0.221], ["C", 0.1667, 0.1667, 0.221], ["C", 0.3333, 0.5, 0.221], ["C", 0.5, 0.8333, 0.221], ["C", 0.5, 0.3333, 0.221], ["C", 0.6667, 0.6667, 0.221], ["C", 0.8333, 0.0, 0.221], ["C", 0.6667, 0.1667, 0.221], ["C", 0.8333, 0.5, 0.221], ["C", 0.0, 0.8333, 0.221], ["C", 0.0, 0.3333, 0.221], ["H", 0.1667, 0.6667, 0.2431], ["H", 0.3333, 0.0, 0.2431], ["H", 0.1667, 0.1667, 0.2431], ["H", 0.3333, 0.5, 0.2431], ["H", 0.5, 0.8333, 0.2431], ["H", 0.5, 0.3333, 0.2431], ["H", 0.6667, 0.6667, 0.2431], ["H", 0.8333, 0.0, 0.2431], ["H", 0.6667, 0.1667, 0.2431], ["H", 0.8333, 0.5, 0.2431], ["H", 0.0, 0.8333, 0.2431], ["H", 0.0, 0.3333, 0.2431], ["B", 0.744, 0.9479, 0.9148], ["B", 0.2519, 0.5183, 0.6149], ["O", 0.9668, 0.3994, 0.9251], ["O", 0.5637, 0.6382, 0.6685], ["O", 0.9592, 0.999, 0.6847], ["B", 0.2366, 0.7414, 0.952], ["B", 0.7997, 0.2443, 0.8312], ["B", 0.9039, 0.0713, 0.9536], ["O", 0.3036, 0.8307, 0.6688], ["B", 0.6186, 0.2065, 0.8671], ["B", 0.1074, 0.5616, 0.7203], ["O", 0.0802, 0.3048, 0.8421], ["B", 0.6799, 0.934, 0.7744], ["B", 0.7525, 0.5084, 0.6128], ["O", 0.3251, 0.6462, 0.5982], ["O", 0.9225, 0.436, 0.6484], ["O", 0.5206, 0.4835, 0.9663], ["O", 0.9838, 0.018, 0.6002], ["O", 0.9175, 0.2664, 0.7607], ["B", 0.272, 0.2357, 0.8989], ["O", 0.4934, 0.114, 0.7461], ["O", 0.9509, 0.9157, 0.7304], ["B", 0.4266, 0.5747, 0.8234], ["B", 0.5486, 0.901, 0.6116], ["B", 0.9664, 0.3499, 0.7848], ["O", 0.6325, 0.3982, 0.8402], ["O", 0.1018, 0.3673, 0.7946], ["O", 0.4987, 0.4942, 0.599], ["B", 0.8215, 0.796, 0.8967], ["O", 0.5159, 0.9907, 0.5968], ["B", 0.1143, 0.2915, 0.8686], ["B", 0.2916, 0.2561, 0.7089], ["O", 0.1477, 0.8656, 0.7983], ["B", 0.0344, 0.4282, 0.9], ["B", 0.693, 0.7601, 0.6745], ["O", 0.1806, 0.2624, 0.7205], ["O", 0.8361, 0.6735, 0.9669], ["O", 0.199, 0.8691, 0.5997], ["O", 0.1674, 0.4745, 0.7235], ["B", 0.241, 0.2498, 0.9521], ["O", 0.649, 0.851, 0.9675], ["B", 0.0233, 0.8196, 0.7826], ["O", 0.7526, 0.232, 0.856], ["O", 0.8875, 0.7768, 0.8746], ["O", 0.3754, 0.5262, 0.6362], ["O", 0.1529, 0.518, 0.6337], ["B", 0.8578, 0.6695, 0.9393], ["B", 0.4286, 0.6077, 0.6612], ["O", 0.3259, 0.1311, 0.5992], ["O", 0.8443, 0.2535, 0.8074], ["B", 0.5746, 0.4052, 0.9528], ["O", 0.4913, 0.1008, 0.8571], ["B", 0.4381, 0.3067, 0.6658], ["O", 0.8763, 0.0379, 0.9266], ["B", 0.165, 0.849, 0.8253], ["O", 0.5206, 0.9861, 0.9656], ["B", 0.296, 0.0023, 0.6116], ["O", 0.0116, 0.5655, 0.7379], ["O", 0.9833, 0.0198, 0.9674], ["B", 0.5947, 0.9265, 0.9528], ["O", 0.7583, 0.7739, 0.6994], ["O", 0.5415, 0.957, 0.8272], ["O", 0.197, 0.3797, 0.6002], ["O", 0.7562, 0.8684, 0.6553], ["O", 0.3522, 0.1933, 0.7244], ["B", 0.8638, 0.224, 0.7352], ["O", 0.0455, 0.3177, 0.8894], ["O", 0.9551, 0.6882, 0.7707], ["O", 0.3109, 0.186, 0.9658], ["O", 0.62, 0.9409, 0.9252], ["B", 0.1612, 0.3714, 0.8188], ["O", 0.7833, 0.4386, 0.6854], ["O", 0.9688, 0.9111, 0.779], ["O", 0.0921, 0.5619, 0.8876], ["B", 0.9273, 0.0923, 0.6141], ["O", 0.9852, 0.5028, 0.9679], ["B", 0.9462, 0.4915, 0.9408], ["O", 0.3112, 0.4418, 0.8222], ["B", 0.5344, 0.8367, 0.8155], ["O", 0.8626, 0.1593, 0.6003], ["B", 0.89, 0.897, 0.7051], ["O", 0.4918, 0.8703, 0.6378], ["B", 0.4856, 0.2154, 0.7303], ["B", 0.5271, 0.2917, 0.9044], ["B", 0.8879, 0.9906, 0.6607], ["B", 0.5953, 0.4861, 0.834], ["O", 0.6407, 0.8506, 0.7979], ["B", 0.0154, 0.781, 0.869], ["B", 0.3862, 0.9017, 0.6468], ["O", 0.6319, 0.2747, 0.8918], ["O", 0.1081, 0.7924, 0.8901], ["B", 0.6071, 0.0889, 0.7477], ["O", 0.5616, 0.585, 0.8285], ["O", 0.9404, 0.1009, 0.6421], ["O", 0.1521, 0.6564, 0.6987], ["O", 0.0439, 0.7808, 0.8418], ["O", 0.1828, 0.3204, 0.9667], ["O", 0.3128, 0.6871, 0.9663], ["O", 0.7417, 0.8647, 0.8931], ["B", 0.102, 0.3298, 0.7187], ["O", 0.1779, 0.8146, 0.9657], ["O", 0.5974, 0.9953, 0.7679], ["B", 0.6457, 0.3523, 0.6944], ["O", 0.7861, 0.9457, 0.7573], ["O", 0.8155, 0.6397, 0.5992], ["O", 0.6333, 0.8487, 0.6003], ["O", 0.9006, 0.578, 0.9287], ["O", 0.208, 0.243, 0.8749], ["O", 0.3332, 0.3058, 0.6822], ["B", 0.8178, 0.4611, 0.6579], ["B", 0.981, 0.5762, 0.765], ["O", 0.3444, 0.6341, 0.6777], ["O", 0.9812, 0.4946, 0.6], ["B", 0.8999, 0.92, 0.7561], ["O", 0.6467, 0.3462, 0.9668], ["O", 0.2189, 0.7176, 0.9245], ["O", 0.9672, 0.4844, 0.7852], ["O", 0.36, 0.0054, 0.6359], ["O", 0.6119, 0.3375, 0.7217], ["O", 0.6852, 0.3748, 0.5997], ["O", 0.9558, 0.2496, 0.7135], ["O", 0.5389, 0.2741, 0.675], ["O", 0.223, 0.2467, 0.9244], ["O", 0.4241, 0.7007, 0.8226], ["B", 0.1371, 0.6921, 0.9009], ["B", 0.0173, 0.4818, 0.6269], ["O", 0.2979, 0.8985, 0.8369], ["B", 0.4423, 0.9846, 0.8395], ["O", 0.4492, 0.3481, 0.6387], ["B", 0.2653, 0.702, 0.6811], ["O", 0.8502, 0.1496, 0.967], ["O", 0.7548, 0.5163, 0.6409], ["O", 0.8242, 0.751, 0.923], ["B", 0.4421, 0.4505, 0.6244], ["O", 0.5623, 0.3929, 0.9251], ["O", 0.7184, 0.1502, 0.7293], ["O", 0.3885, 0.2172, 0.8955]]}, "structure_after_r2scan": {"lattice_angstrom": [[9.228, 5.328, 0.0], [-9.228, 5.328, 0.0], [0.0, 0.0, 48.425]], "sites_fractional": [["Si", 0.9985, 0.4993, 0.5664], ["Si", 0.1712, 0.8369, 0.5659], ["Si", 0.9962, 0.0012, 0.5663], ["Si", 0.1734, 0.3414, 0.5667], ["Si", 0.3324, 0.6626, 0.565], ["Si", 0.3319, 0.1598, 0.5659], ["Si", 0.4986, 0.4973, 0.5655], ["Si", 0.6597, 0.8356, 0.5665], ["Si", 0.5026, 0.9995, 0.5634], ["Si", 0.6703, 0.3392, 0.5661], ["Si", 0.8315, 0.6637, 0.5659], ["Si", 0.8394, 0.1659, 0.5666], ["C", 0.1656, 0.6665, 0.5537], ["C", 0.3357, 0.9994, 0.5514], ["C", 0.1669, 0.1683, 0.5545], ["C", 0.3363, 0.5002, 0.5516], ["C", 0.4964, 0.8304, 0.5516], ["C", 0.4989, 0.3302, 0.5534], ["C", 0.6655, 0.6685, 0.5543], ["C", 0.8299, 0.9975, 0.5526], ["C", 0.6722, 0.1708, 0.5542], ["C", 0.8354, 0.5014, 0.552], ["C", 0.0001, 0.8343, 0.5546], ["C", 0.0026, 0.3346, 0.5537], ["Si", 0.1662, 0.6666, 0.5143], ["Si", 0.3337, 0.9997, 0.5133], ["Si", 0.1668, 0.1674, 0.5146], ["Si", 0.3338, 0.4998, 0.5135], ["Si", 0.4991, 0.832, 0.5134], ["Si", 0.4994, 0.3323, 0.5142], ["Si", 0.6662, 0.6675, 0.5145], ["Si", 0.8323, 0.9992, 0.514], ["Si", 0.6685, 0.1682, 0.5144], ["Si", 0.8339, 0.5001, 0.5137], ["Si", 0.9998, 0.8333, 0.5146], ["Si", 0.0004, 0.3335, 0.5144], ["C", 0.1667, 0.5, 0.501], ["C", 0.3333, 0.8333, 0.501], ["C", 0.1667, 1.0, 0.501], ["C", 0.3333, 0.3333, 0.501], ["C", 0.5, 0.6667, 0.501], ["C", 0.5, 0.1667, 0.501], ["C", 0.6667, 0.5, 0.501], ["C", 0.8333, 0.8333, 0.501], ["C", 0.6667, 1.0, 0.501], ["C", 0.8333, 0.3333, 0.501], ["C", 0.0, 0.6667, 0.501], ["C", 0.0, 0.1667, 0.501], ["Si", 0.1667, 0.5, 0.4619], ["Si", 0.3333, 0.8333, 0.4619], ["Si", 0.1667, 1.0, 0.4619], ["Si", 0.3333, 0.3333, 0.4619], ["Si", 0.5, 0.6667, 0.4619], ["Si", 0.5, 0.1667, 0.4619], ["Si", 0.6667, 0.5, 0.4619], ["Si", 0.8333, 0.8333, 0.4619], ["Si", 0.6667, 1.0, 0.4619], ["Si", 0.8333, 0.3333, 0.4619], ["Si", 0.0, 0.6667, 0.4619], ["Si", 0.0, 0.1667, 0.4619], ["C", 0.1667, 0.6667, 0.4489], ["C", 0.3333, 0.0, 0.4489], ["C", 0.1667, 0.1667, 0.4489], ["C", 0.3333, 0.5, 0.4489], ["C", 0.5, 0.8333, 0.4489], ["C", 0.5, 0.3333, 0.4489], ["C", 0.6667, 0.6667, 0.4489], ["C", 0.8333, 0.0, 0.4489], ["C", 0.6667, 0.1667, 0.4489], ["C", 0.8333, 0.5, 0.4489], ["C", 0.0, 0.8333, 0.4489], ["C", 0.0, 0.3333, 0.4489], ["Si", 0.1667, 0.6667, 0.4099], ["Si", 0.3333, 0.0, 0.4099], ["Si", 0.1667, 0.1667, 0.4099], ["Si", 0.3333, 0.5, 0.4099], ["Si", 0.5, 0.8333, 0.4099], ["Si", 0.5, 0.3333, 0.4099], ["Si", 0.6667, 0.6667, 0.4099], ["Si", 0.8333, 0.0, 0.4099], ["Si", 0.6667, 0.1667, 0.4099], ["Si", 0.8333, 0.5, 0.4099], ["Si", 0.0, 0.8333, 0.4099], ["Si", 0.0, 0.3333, 0.4099], ["C", 1.0, 0.5, 0.397], ["C", 0.1667, 0.8333, 0.397], ["C", 0.0, 0.0, 0.397], ["C", 0.1667, 0.3333, 0.397], ["C", 0.3333, 0.6667, 0.397], ["C", 0.3333, 0.1667, 0.397], ["C", 0.5, 0.5, 0.397], ["C", 0.6667, 0.8333, 0.397], ["C", 0.5, 1.0, 0.397], ["C", 0.6667, 0.3333, 0.397], ["C", 0.8333, 0.6667, 0.397], ["C", 0.8333, 0.1667, 0.397], ["Si", 1.0, 0.5, 0.3579], ["Si", 0.1667, 0.8333, 0.3579], ["Si", 0.0, 0.0, 0.3579], ["Si", 0.1667, 0.3333, 0.3579], ["Si", 0.3333, 0.6667, 0.3579], ["Si", 0.3333, 0.1667, 0.3579], ["Si", 0.5, 0.5, 0.3579], ["Si", 0.6667, 0.8333, 0.3579], ["Si", 0.5, 1.0, 0.3579], ["Si", 0.6667, 0.3333, 0.3579], ["Si", 0.8333, 0.6667, 0.3579], ["Si", 0.8333, 0.1667, 0.3579], ["C", 0.1667, 0.6667, 0.3449], ["C", 0.3333, 0.0, 0.3449], ["C", 0.1667, 0.1667, 0.3449], ["C", 0.3333, 0.5, 0.3449], ["C", 0.5, 0.8333, 0.3449], ["C", 0.5, 0.3333, 0.3449], ["C", 0.6667, 0.6667, 0.3449], ["C", 0.8333, 0.0, 0.3449], ["C", 0.6667, 0.1667, 0.3449], ["C", 0.8333, 0.5, 0.3449], ["C", 0.0, 0.8333, 0.3449], ["C", 0.0, 0.3333, 0.3449], ["H", 0.1667, 0.6667, 0.3228], ["H", 0.3333, 0.0, 0.3228], ["H", 0.1667, 0.1667, 0.3228], ["H", 0.3333, 0.5, 0.3228], ["H", 0.5, 0.8333, 0.3228], ["H", 0.5, 0.3333, 0.3228], ["H", 0.6667, 0.6667, 0.3228], ["H", 0.8333, 0.0, 0.3228], ["H", 0.6667, 0.1667, 0.3228], ["H", 0.8333, 0.5, 0.3228], ["H", 0.0, 0.8333, 0.3228], ["H", 0.0, 0.3333, 0.3228], ["Si", 0.9959, 0.4985, 0.0009], ["Si", 0.1683, 0.8299, 0.9993], ["Si", 0.9964, 0.0018, 0.0009], ["Si", 0.1703, 0.3317, 1.0], ["Si", 0.3289, 0.6683, 0.0001], ["Si", 0.3282, 0.167, 0.0002], ["Si", 0.504, 0.4975, 0.9994], ["Si", 0.6618, 0.8337, 0.001], ["Si", 0.5034, 0.9978, 0.9992], ["Si", 0.6626, 0.3335, 0.0005], ["Si", 0.8347, 0.668, 0.9998], ["Si", 0.8371, 0.1646, 0.0004], ["C", 0.1627, 0.6638, 0.0138], ["C", 0.3353, 0.0008, 0.0109], ["C", 0.164, 0.1648, 0.0141], ["C", 0.3365, 0.5023, 0.0112], ["C", 0.4959, 0.8314, 0.0139], ["C", 0.4963, 0.3303, 0.0138], ["C", 0.6671, 0.6676, 0.0121], ["C", 0.8299, 0.9972, 0.0143], ["C", 0.669, 0.1677, 0.0116], ["C", 0.8302, 0.4994, 0.0132], ["C", 0.0027, 0.8353, 0.0117], ["C", 0.0025, 0.3336, 0.0123], ["Si", 0.1659, 0.6661, 0.0522], ["Si", 0.3339, 0.0002, 0.0513], ["Si", 0.1661, 0.1663, 0.0524], ["Si", 0.3342, 0.5007, 0.0514], ["Si", 0.499, 0.8328, 0.0523], ["Si", 0.499, 0.3326, 0.0522], ["Si", 0.6665, 0.6667, 0.0517], ["Si", 0.8326, 0.9994, 0.0525], ["Si", 0.667, 0.1667, 0.0515], ["Si", 0.8325, 0.4999, 0.0521], ["Si", 0.0008, 0.8337, 0.0515], ["Si", 0.0007, 0.3332, 0.0518], ["C", 0.1667, 0.5, 0.0649], ["C", 0.3333, 0.8333, 0.0649], ["C", 0.1667, 1.0, 0.0649], ["C", 0.3333, 0.3333, 0.0649], ["C", 0.5, 0.6667, 0.0649], ["C", 0.5, 0.1667, 0.0649], ["C", 0.6667, 0.5, 0.0649], ["C", 0.8333, 0.8333, 0.0649], ["C", 0.6667, 1.0, 0.0649], ["C", 0.8333, 0.3333, 0.0649], ["C", 0.0, 0.6667, 0.0649], ["C", 0.0, 0.1667, 0.0649], ["Si", 0.1667, 0.5, 0.104], ["Si", 0.3333, 0.8333, 0.104], ["Si", 0.1667, 1.0, 0.104], ["Si", 0.3333, 0.3333, 0.104], ["Si", 0.5, 0.6667, 0.104], ["Si", 0.5, 0.1667, 0.104], ["Si", 0.6667, 0.5, 0.104], ["Si", 0.8333, 0.8333, 0.104], ["Si", 0.6667, 1.0, 0.104], ["Si", 0.8333, 0.3333, 0.104], ["Si", 0.0, 0.6667, 0.104], ["Si", 0.0, 0.1667, 0.104], ["C", 0.1667, 0.6667, 0.117], ["C", 0.3333, 0.0, 0.117], ["C", 0.1667, 0.1667, 0.117], ["C", 0.3333, 0.5, 0.117], ["C", 0.5, 0.8333, 0.117], ["C", 0.5, 0.3333, 0.117], ["C", 0.6667, 0.6667, 0.117], ["C", 0.8333, 0.0, 0.117], ["C", 0.6667, 0.1667, 0.117], ["C", 0.8333, 0.5, 0.117], ["C", 0.0, 0.8333, 0.117], ["C", 0.0, 0.3333, 0.117], ["Si", 0.1667, 0.6667, 0.156], ["Si", 0.3333, 0.0, 0.156], ["Si", 0.1667, 0.1667, 0.156], ["Si", 0.3333, 0.5, 0.156], ["Si", 0.5, 0.8333, 0.156], ["Si", 0.5, 0.3333, 0.156], ["Si", 0.6667, 0.6667, 0.156], ["Si", 0.8333, 0.0, 0.156], ["Si", 0.6667, 0.1667, 0.156], ["Si", 0.8333, 0.5, 0.156], ["Si", 0.0, 0.8333, 0.156], ["Si", 0.0, 0.3333, 0.156], ["C", 1.0, 0.5, 0.1689], ["C", 0.1667, 0.8333, 0.1689], ["C", 0.0, 0.0, 0.1689], ["C", 0.1667, 0.3333, 0.1689], ["C", 0.3333, 0.6667, 0.1689], ["C", 0.3333, 0.1667, 0.1689], ["C", 0.5, 0.5, 0.1689], ["C", 0.6667, 0.8333, 0.1689], ["C", 0.5, 1.0, 0.1689], ["C", 0.6667, 0.3333, 0.1689], ["C", 0.8333, 0.6667, 0.1689], ["C", 0.8333, 0.1667, 0.1689], ["Si", 1.0, 0.5, 0.208], ["Si", 0.1667, 0.8333, 0.208], ["Si", 0.0, 0.0, 0.208], ["Si", 0.1667, 0.3333, 0.208], ["Si", 0.3333, 0.6667, 0.208], ["Si", 0.3333, 0.1667, 0.208], ["Si", 0.5, 0.5, 0.208], ["Si", 0.6667, 0.8333, 0.208], ["Si", 0.5, 1.0, 0.208], ["Si", 0.6667, 0.3333, 0.208], ["Si", 0.8333, 0.6667, 0.208], ["Si", 0.8333, 0.1667, 0.208], ["C", 0.1667, 0.6667, 0.221], ["C", 0.3333, 0.0, 0.221], ["C", 0.1667, 0.1667, 0.221], ["C", 0.3333, 0.5, 0.221], ["C", 0.5, 0.8333, 0.221], ["C", 0.5, 0.3333, 0.221], ["C", 0.6667, 0.6667, 0.221], ["C", 0.8333, 0.0, 0.221], ["C", 0.6667, 0.1667, 0.221], ["C", 0.8333, 0.5, 0.221], ["C", 0.0, 0.8333, 0.221], ["C", 0.0, 0.3333, 0.221], ["H", 0.1667, 0.6667, 0.2431], ["H", 0.3333, 0.0, 0.2431], ["H", 0.1667, 0.1667, 0.2431], ["H", 0.3333, 0.5, 0.2431], ["H", 0.5, 0.8333, 0.2431], ["H", 0.5, 0.3333, 0.2431], ["H", 0.6667, 0.6667, 0.2431], ["H", 0.8333, 0.0, 0.2431], ["H", 0.6667, 0.1667, 0.2431], ["H", 0.8333, 0.5, 0.2431], ["H", 0.0, 0.8333, 0.2431], ["H", 0.0, 0.3333, 0.2431], ["B", 0.7439, 0.9434, 0.9149], ["B", 0.2542, 0.5148, 0.6146], ["O", 0.9616, 0.391, 0.9251], ["O", 0.5584, 0.5953, 0.6703], ["O", 0.943, 0.9711, 0.6842], ["B", 0.2376, 0.7384, 0.9522], ["B", 0.7915, 0.2183, 0.8358], ["B", 0.9041, 0.0695, 0.9537], ["O", 0.3136, 0.8342, 0.6715], ["B", 0.6088, 0.161, 0.872], ["B", 0.1389, 0.5246, 0.7173], ["O", 0.0601, 0.2684, 0.8443], ["B", 0.6757, 0.8863, 0.7767], ["B", 0.7547, 0.5051, 0.6127], ["O", 0.3306, 0.6437, 0.5984], ["O", 0.9266, 0.432, 0.6484], ["O", 0.5216, 0.479, 0.9659], ["O", 0.9785, 0.0093, 0.6], ["O", 0.9069, 0.217, 0.7666], ["B", 0.2601, 0.2073, 0.8999], ["O", 0.4889, 0.0583, 0.7442], ["O", 0.9491, 0.8887, 0.7296], ["B", 0.4178, 0.5265, 0.8253], ["B", 0.5473, 0.9028, 0.6118], ["B", 0.9519, 0.3221, 0.7875], ["O", 0.6115, 0.3296, 0.8367], ["O", 0.0923, 0.3588, 0.7984], ["O", 0.4981, 0.4866, 0.5991], ["B", 0.8301, 0.7995, 0.8962], ["O", 0.5098, 0.9885, 0.5968], ["B", 0.1032, 0.2633, 0.8707], ["B", 0.29, 0.2056, 0.7072], ["O", 0.1479, 0.8099, 0.7972], ["B", 0.0374, 0.4214, 0.901], ["B", 0.6884, 0.7185, 0.675], ["O", 0.184, 0.2139, 0.7206], ["O", 0.8379, 0.6731, 0.9665], ["O", 0.1966, 0.8631, 0.5994], ["O", 0.178, 0.426, 0.709], ["B", 0.2391, 0.2401, 0.9526], ["O", 0.6497, 0.8492, 0.9674], ["B", 0.0387, 0.7761, 0.7783], ["O", 0.7446, 0.1921, 0.8608], ["O", 0.9011, 0.7886, 0.874], ["O", 0.3765, 0.5144, 0.6365], ["O", 0.1579, 0.5174, 0.6337], ["B", 0.8594, 0.6667, 0.939], ["B", 0.434, 0.5899, 0.6616], ["O", 0.323, 0.124, 0.5991], ["O", 0.8328, 0.2398, 0.8117], ["B", 0.5706, 0.3956, 0.9528], ["O", 0.4845, 0.0472, 0.8631], ["B", 0.4358, 0.2789, 0.6639], ["O", 0.8757, 0.0347, 0.9266], ["B", 0.1666, 0.8165, 0.8248], ["O", 0.5207, 0.9836, 0.9655], ["B", 0.2919, 0.9952, 0.6116], ["O", 0.0538, 0.4926, 0.7399], ["O", 0.9844, 0.0191, 0.9673], ["B", 0.5942, 0.9235, 0.9528], ["O", 0.7602, 0.7365, 0.6993], ["O", 0.5426, 0.912, 0.8321], ["O", 0.1971, 0.3771, 0.5999], ["O", 0.7422, 0.8249, 0.6553], ["O", 0.3519, 0.1382, 0.7208], ["B", 0.8669, 0.1804, 0.7402], ["O", 0.0576, 0.3144, 0.8915], ["O", 0.0044, 0.6684, 0.7598], ["O", 0.3115, 0.1799, 0.9663], ["O", 0.6193, 0.9358, 0.9251], ["B", 0.1454, 0.3425, 0.8219], ["O", 0.78, 0.4216, 0.685], ["O", 0.9688, 0.8548, 0.7775], ["O", 0.0939, 0.5542, 0.8883], ["B", 0.9134, 0.0748, 0.614], ["O", 0.9872, 0.5015, 0.9676], ["B", 0.9431, 0.4849, 0.9409], ["O", 0.2943, 0.3996, 0.8254], ["B", 0.5362, 0.7941, 0.8195], ["O", 0.8607, 0.1536, 0.6004], ["B", 0.8851, 0.8669, 0.7046], ["O", 0.4944, 0.8753, 0.6382], ["B", 0.4842, 0.16, 0.7277], ["B", 0.5159, 0.2664, 0.9059], ["B", 0.8671, 0.9546, 0.6602], ["B", 0.577, 0.4202, 0.8312], ["O", 0.6389, 0.8086, 0.8009], ["B", 0.0221, 0.7786, 0.8686], ["B", 0.3873, 0.9019, 0.6481], ["O", 0.6203, 0.2435, 0.8945], ["O", 0.1115, 0.7857, 0.8899], ["B", 0.6049, 0.0387, 0.7487], ["O", 0.5481, 0.523, 0.8263], ["O", 0.908, 0.0655, 0.642], ["O", 0.1905, 0.6535, 0.7037], ["O", 0.0473, 0.7682, 0.8415], ["O", 0.1858, 0.317, 0.9665], ["O", 0.3143, 0.6849, 0.9665], ["O", 0.7444, 0.8621, 0.8931], ["B", 0.1073, 0.2829, 0.7164], ["O", 0.1791, 0.8124, 0.9656], ["O", 0.5907, 0.9439, 0.7693], ["B", 0.6438, 0.3206, 0.6927], ["O", 0.7805, 0.8937, 0.7597], ["O", 0.8162, 0.6366, 0.5993], ["O", 0.6343, 0.8531, 0.6002], ["O", 0.8961, 0.57, 0.9286], ["O", 0.1872, 0.2027, 0.8763], ["O", 0.3242, 0.259, 0.6805], ["B", 0.8188, 0.4527, 0.6577], ["B", 0.0017, 0.5385, 0.761], ["O", 0.3723, 0.6482, 0.6763], ["O", 0.9837, 0.4919, 0.6001], ["B", 0.8978, 0.875, 0.756], ["O", 0.6464, 0.341, 0.9667], ["O", 0.2202, 0.7132, 0.9248], ["O", 0.9419, 0.4494, 0.7829], ["O", 0.3492, 0.9959, 0.6367], ["O", 0.6105, 0.2827, 0.7196], ["O", 0.6862, 0.372, 0.5996], ["O", 0.9614, 0.2071, 0.7192], ["O", 0.5423, 0.2523, 0.672], ["O", 0.2163, 0.2273, 0.9251], ["O", 0.4266, 0.6577, 0.8266], ["B", 0.1398, 0.6859, 0.901], ["B", 0.0216, 0.4798, 0.6268], ["O", 0.301, 0.8683, 0.8359], ["B", 0.4412, 0.9407, 0.8432], ["O", 0.4469, 0.3328, 0.6377], ["B", 0.2908, 0.7087, 0.6833], ["O", 0.8505, 0.1481, 0.9668], ["O", 0.7581, 0.5107, 0.641], ["O", 0.8324, 0.7511, 0.9222], ["B", 0.4409, 0.4381, 0.6243], ["O", 0.5494, 0.373, 0.9253], ["O", 0.7236, 0.1057, 0.7324], ["O", 0.3789, 0.1926, 0.8959]]}, "definitions": "The barrier for holes is the channel's valence edge less the insulator's, and that for electrons is the insulator's conduction edge less the channel's. By our own rule, the glass's valence edge passes over one filled level for every 20 anions, which in oxides usually puts it 0.2 to 0.7 eV under the highest, and with nitrogen can put it further. Its conduction edge passes over up to as many empty levels that are spread over fewer than ten atoms.", "run_times": ["r²SCAN and HSE06 on the channel's crystal (8 atoms): 8 s on 16 vCPUs (Intel Xeon).", "melt, quench and vibrations of the glass with PET-MAD, 6 runs (130 atoms): 1,594 to 1,760 s each on 4 vCPUs (Intel Xeon).", "r²SCAN relaxation of the glass in the DFT code, 6 runs (130 atoms): 505 to 1,236 s each on 16 vCPUs (AMD EPYC, Intel Xeon).", "levels of the glass in the DFT code, once with HSE06 and twice with dielectric-dependent PBE0, 6 runs (130 atoms): 222 to 370 s each on 16 vCPUs (AMD EPYC, Intel Xeon).", "melt and quench of the insulator on the channel with PET-MAD, 10 runs (305 atoms): 872 to 2,175 s each on 16 vCPUs (AMD EPYC, Intel Xeon).", "r²SCAN relaxation of the stack in the DFT code, 10 runs (401 atoms): 221 to 956 s each on 16 vCPUs (AMD EPYC, Intel Xeon)."]}